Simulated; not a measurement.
{"formula": "RbCaLaBr6", "space_group": "P-31c", "property": "pair of antisites", "of": {"defect": "Ca and La on each other's sites", "charge": 0}, "method": {"name": "r²SCAN+rVV10 supercell, relaxed in a fixed cell", "program": "dft", "known_error": "It wasn't checked against measurement; in our tests larger cells changed it by up to 0.52 eV, and may change it by more where the two atoms aren't neighbours or leave their sites."}, "notes": ["Two nearby atoms of unlike elements, from among Ca, La and Rb, were exchanged in a supercell of 72 atoms that repeats every 14.0 Å, and all atoms were relaxed in the fixed cell.", "Only the neutral defect was calculated, though in a crystal with a gap a charged one may cost less.", "The remaining notes are on the crystal's structure and ground state.", "The gap of a halide in r²SCAN+rVV10 is typically 25 to 35% too narrow, by our tests."], "structure": {"cell": {"a": 7.597, "c": 14.003}, "sites": [["Rb", "2b", 0, 0, 0], ["Ca", "2c", "1/3", "2/3", 0.25], ["La", "2d", "2/3", "1/3", 0.25], ["Br", "12i", 0.0058, 0.3776, 0.1308]], "relaxed_in": "r²SCAN+rVV10", "starting_structure": "a calculated one from the Alexandria database"}, "values": {"energy_to_exchange_two_nearby_atoms_eV": 0.33}, "ground_state": {"method": "r²SCAN+rVV10", "program": "dft", "energy_above_hull_meV_per_atom": 59, "magnetic_order": "none"}, "notes_on_the_results": {"notes": ["The cheapest pair is Ca–La (4.39 Å), whose exchange takes 0.33 eV.", "The mean distance to the atoms that were nearest to each site goes from 2.89 to 2.95 Å with La on Ca's site (6 Br) and from 2.94 to 2.90 Å with Ca on La's site (6 Br).", "The crystal's gap in r²SCAN+rVV10 is 4.55 eV, and the swap leaves 2.0 empty states in it, about 4.2 eV above the valence band. Further empty levels lie down to about 0.3 eV under the conduction band, and its filled levels lie up to about 0.3 eV above the valence band.", "A learned potential (PET-OMat) gave DFT its first guesses, and found no other low minimum by pushing the atoms around this pair, leaving aside any in which it goes back. Also relaxed: Ca–Rb (5.61 Å), 0.68 eV higher. A further pair was relaxed only with that potential, which puts La–Rb (5.61 Å) higher, though it can misrank them."]}, "run_times": {"this_property": ["The learned potential PET-OMat, relaxations of a supercell with an antisite pair (72 atoms, 3 defect positions): 54 s on 16 vCPUs (AMD EPYC).", "r²SCAN+rVV10 relaxation in a fixed cell, 3 runs (72 atoms, 3 k-points): from 45 s (4 steps) to 58 s (10 steps) on 16 vCPUs, summing to 2.7 min.", "r²SCAN+rVV10 single point, 6 runs (72 atoms): from 17 s (2×2×2 k-mesh) to 65 s (3 k-points, spin-polarised) on 16 vCPUs, summing to 4.4 min.", "r²SCAN+rVV10 single point, 2 runs (18 atoms): 18 s (12 k-points) and 24 s (32 k-points) on 4 vCPUs (Intel Xeon).", "Together these used 2.2 vCPU-hours.", "Its runs, timed or not, include those on the perfect crystal."]}}